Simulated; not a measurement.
{"title": "A matched pair for the selective deposition of Al₂O₃: Al(iBu)₃, with SiMe₃(NMe₂) as the inhibitor, on W(110) and on SiO₂", "precursor": "Al(iBu)₃ [triisobutylaluminium]", "inhibitor": "SiMe₃(NMe₂) [(dimethylamino)trimethylsilane]", "co-reactant": "H₂O [water]", "series": ["Selective deposition: Al(iBu)₃ [triisobutylaluminium], after SiMe₃(NMe₂) [(dimethylamino)trimethylsilane], on two surfaces. The first is each member in turn, and the second is amorphous SiO₂ with 4.1 OH per nm²", "Selective deposition: each precursor, after SiMe₃(NMe₂) [(dimethylamino)trimethylsilane], on two surfaces. The first is bare W(110), and the second is amorphous SiO₂ with 4.1 OH per nm²"], "method": "Plane-wave PAW DFT, on periodic slabs. Learned potentials quenched any glass and proposed the poses and paths, and r²SCAN+rVV10 refined the lowest, so it gives the structures, bond lengths and charges. The other functionals' energies are single points on those structures, with hybrids only where the slab has a gap. A lower pose or path may exist, and only a few sorts of first reaction were searched. On a layer those were up to three sorts at what is left of the surface, and one attack on the inhibitor.", "known_errors": "Such calculations failed our test of whether they predict a measured selectivity. A kinetic rule, which we fixed beforehand, turned their energies into a call of growth on one surface, on the other, or with no selectivity. It was right for 22 of 50 published cases (44%), where always saying “no selectivity” is right for 25. Of the 25 selective cases it got 6 and had 3 backwards, and it called 9 of the other 25 selective. Where all the functionals agreed it was right for 19 of 38. On 24 further cases it got 11, as does that same guess. This tests the slabs, the energies and that rule together, and says nothing of any one energy's accuracy. The simpler comparisons of rates that are given here weren't tested themselves, and neither they nor the methods' agreement should be read as a forecast of whether or where a film grows. Each surface is one small, ideal patch, which is taken to stay as it is. A rate is that of the most reactive site that was found, however scarce, so a face with few such sites can seem as reactive as one with many. Steps, grain boundaries, dirt, later reactions, the precursor's decomposition in the gas and the growth of nuclei are left out, so a ratio of first steps' rates isn't a film's selectivity. This method's transition states missed our check against measurements: r²SCAN+rVV10 put 18 of 19, mostly of small molecules on silicon and metals, lower against the gas than experiments do, and was off by 0.38 eV on average (76% of their mean size, or 3.7 decades in a rate at 250 °C), and rev-vdW-DF2 by 0.30 eV (59%). A second check judged r²SCAN+rVV10's mean errors by pass marks that we fixed beforehand. Its measurements are mostly of small molecules, and its desorptions mostly of weakly bound ones, near 200 K. The 55 free-energy barriers to desorption from metals were 22% off, mostly too high, which passes, but is no better than guessing one value for all (rev-vdW-DF2 was 30% off, mostly too low, and misses). Without Au and Ag r²SCAN+rVV10's error is 32%, which would miss. The 31 on bare oxides and graphite were 18% off, which passes (rev-vdW-DF2 was 29% off, and misses). The 20 prefactors of desorption were 1.5 decades off, mostly too high, which only just passes, but is no better than guessing one value for all. The 16 free-energy barriers to a first reaction on metals were 26% off, mostly too low, which misses (rev-vdW-DF2 was 26% off, mostly too low, and misses). The 14 free-energy barriers to a layer's decomposition on metals were 51% off, mostly too high, which misses, and is no better than guessing one value for all (rev-vdW-DF2 was 50% off, and misses). The worst was four times too high, in a perfect layer that left its fragments no free site, and 3 more layers gave no value. The 10 chances that a precursor reacts at a collision were 4.2 decades off, too high in 8, which misses, and is no better than guessing one value for all (rev-vdW-DF2 was 4.0 decades off, too high in 8, and misses). About half of those references are our estimates from the dose that saturates a face, whereas the calculation is for its best site. The 12 chances that H₂ or CH₄ reacts at a collision with a metal were 1.6 decades off, too high in 12, which passes (rev-vdW-DF2 was 1.0 decades off, too high in 10, and passes). The 43 full layers' densities were 27% off, which misses. On metals the outcome was right for 42 of 43 molecules that react on heating, and 18 of 27 that leave whole, which misses. Another 5 of its slowest cases hadn't ended. No rate was checked for a precursor of Mo, Ru or Hf, on a native oxide, or for any precursor on a layer. The SiO₂ slab isn't in its lowest form. The values here count from the slab as it was prepared, unless they say otherwise.", "definitions": "Energies are electronic ones, in eV, with no zero-point term. A binding energy, a top and a reaction energy count from the surface and the molecule apart, and are negative where they lie lower. A reaction's top is its highest saddle, or what stands in for one, and its products may lie higher still. Its barrier is that top above the whole molecule's bound state, as it's given. No barrier was searched between that state and the gas or a path's start, so the desorption barrier is taken as the binding's size. A reaction's values are those of the site where its path was followed, and its product may lie lower at another. A table of the fastest reaction's rates takes each method's own fastest at each temperature. But on a layer each reaction's way in from the gas was followed too, and gives the top where it's the harder step. A layer's loss counts from the intact layer, with any co-reactant apart. It's that of one of the better-held molecules, so a weaker one may go sooner, and the last ones later. A method that has no value for it is given r²SCAN+rVV10's in the fates. Those and the uptakes are a freshly dosed layer's, before any co-reactant. A star marks what is bound to the surface, and ·H a molecule or ligand that has taken up a hydrogen.", "rates": {"about": "Rates are by transition-state theory, from each named method's energies on r²SCAN+rVV10's structures, with a value for each temperature. The spread is the range of the methods' logarithms. rev-vdW-DF2 and optB88-vdW are close kin, so their agreement shows little. Gases are ideal, with their translation, rigid rotation, symmetry number and spin. Calculated vibrations are r²SCAN+rVV10's harmonic ones, of the whole molecule and of the surface's light atoms that it engages. A small imaginary one counts as real, and any under 50 cm⁻¹ is raised to that. Estimated vibrations come from a rule of ours, which turns a gas's rigid motions into soft vibrations and is fitted to calculated ones, so their prefactors are only typical ones. On 919 calculated states, most of them outside that fit, it misses the free energy's thermal part by 12% on average (about 13-fold in a rate at 280 °C), and by far more with bulky ligands, so it's shifted to match a like calculated state where there is one. For a bulky precursor that is bonded or reacting on an insulator's layer, that shift instead comes from fits of ours to how tightly its structure is held, made on about 4,000 calculated states. With each face left out in turn, they miss those states' thermal part by 5% on average (about threefold in a rate at 250 °C). They're less sure in the most crowded states, and at a top that is no saddle. On a conductor's layer the same fits are used, and are less sure, since they were made on insulators. They're corrected there by half of their mean miss on the clean face, for that precursor or else for others. Every site is taken to cover 0.2 nm², to match the calculated one, to ignore its neighbours and to trap each molecule that strikes it while it's empty. Desorption follows from that by detailed balance. “At once” marks a constant over kT/h, about 10¹³ s⁻¹, where this theory fails and no spread is given. A reaction's rate is how fast an unreacted site is converted for good, if that were its only reaction. A product can fall back until its by-product leaves, or until a further step uses it up, which is assumed to take a second. Only the time that a site spends unreacted is counted, so a rate can exceed that step's. A layer's group that leaves as a molecule counts as lost only once it's in the gas. An H atom that splits off an arriving molecule on a metal is assumed not to return. The rate includes the wait for a molecule, so it can't exceed the collisions, and methods that all reach that limit may still differ on the barrier. Tunnelling, other conformers and a weakly bound molecule's free gliding are left out, so the spread isn't the whole error. These are single steps on an ideal face, and not rates of growth.", "celsius": [150, 250, 350], "pressures_Pa": {"precursor": 10, "inhibitor": 100, "co-reactant": 100}}, "surfaces": {"W(110)": {"is": "bare W(110)", "work_function_eV": {"r²SCAN+rVV10": 4.99}}, "SiO₂": {"is": "amorphous SiO₂ with 4.1 OH per nm²", "note": "This is one patch of 1.5 nm² of one glass, whose sites differ from each other and from other patches'. It has strained small rings, and hollows about 5 Å deep.", "slab's_band_edges_from_the_vacuum_eV": {"r²SCAN+rVV10": {"highest_filled": -8.15, "lowest_empty": -1.93}, "HSE06-D3(BJ)": {"highest_filled": -9.09, "lowest_empty": -1.75}}}}, "precursor_on_the_clean_surfaces": {"W(110)": {"cell": "1.48 nm², 84 atoms before the gas, 3×3 k-points and 510 eV", "whole_molecule": {"held_by": "3 bonds between its Al and the face's W and 3 bonds between its C and the face's W", "shortest_distances_Å": {"its Al to the face's W": 2.71, "its C to the face's W": 2.57}, "its_most_stretched_bond": "C–H, by 5%", "bader_charge_of_the_bound_molecule_e": -0.1, "binding_energy_eV": {"r²SCAN+rVV10": -3.1, "rev-vdW-DF2": -2.59, "optB88-vdW": -2.54, "spread": "0.56 eV (18%)"}, "vibrations": "calculated", "desorption": {"log10_prefactor_per_second_at_250_C": 21.2, "log10_rate_constant_per_second": {"r²SCAN+rVV10": [-16.5, -9.2, -4.4], "rev-vdW-DF2": [-10.4, -4.4, -0.3], "optB88-vdW": [-9.8, -3.8, 0.2], "spread": [6.7, 5.4, 4.6]}}}, "fastest_reaction_by_r²SCAN+rVV10_at_250_C": {"equation": "Al(iBu)₃ → C₁₂H₂₆Al* + H*, by C–H scission", "doubts": ["Some of these results are doubtful; see the notes after them."], "sort": "scission of one of its C–H bonds", "lengths_at_its_top_Å": {"C–H, parting": 1.62}, "vibrations": "calculated and estimated", "log10_prefactor_per_second_at_250_C": 13.5, "notes_on_the_results": {"doubts": ["Its reaction energy is that of a lower form of the product, to which no way was calculated."]}}, "other_reactions": [{"equation": "Al(iBu)₃ → Al(iBu)₂* + iBu*"}]}, "SiO₂": {"cell": "1.45 nm², 101 atoms before the gas, 1×1 k-points and 540 eV", "whole_molecule": {"held_by": "1 bond between its Al and the face's O", "shortest_distances_Å": {"its Al to the face's O": 1.99}, "bader_charge_of_the_bound_molecule_e": 0.05, "binding_energy_eV": {"r²SCAN+rVV10": -1.5, "rev-vdW-DF2": -1.31, "optB88-vdW": -1.67, "HSE06-D3(BJ)": -1.55, "ωB97M-V": -1.51, "spread": "0.36 eV (24%)"}, "vibrations": "calculated", "desorption": {"log10_prefactor_per_second_at_250_C": 19.5, "log10_rate_constant_per_second": {"r²SCAN+rVV10": [2.7, 5.9, 8.1], "rev-vdW-DF2": [4.9, 7.7, 9.6], "optB88-vdW": [0.6, 4.2, 6.7], "HSE06-D3(BJ)": [2.0, 5.4, 7.6], "ωB97M-V": [2.5, 5.8, 7.9], "spread": [4.3, 3.5, 2.9]}}}, "fastest_reaction_by_r²SCAN+rVV10_at_250_C": {"equation": "O–H* + Al(iBu)₃ → O–Al(iBu)₂* + isobutane", "sort": "exchange of its iBu with the face's O–H", "lengths_at_its_top_Å": {"O–H, parting": 1.12, "Al–C, parting": 2.11, "H–C, forming": 1.51, "Al–O, forming": 1.93}, "reaction_energy_with_the_by_product_in_the_gas_eV": {"r²SCAN+rVV10": -2.65, "rev-vdW-DF2": -2.52, "optB88-vdW": -2.78, "HSE06-D3(BJ)": -2.7, "ωB97M-V": -2.64, "spread": "0.26 eV (10%)"}, "the_same_with_the_product_settled_to_a_lower_form_which_the_rates_do_not_use_eV": {"r²SCAN+rVV10": -2.78, "rev-vdW-DF2": -2.63, "optB88-vdW": -2.92, "HSE06-D3(BJ)": -2.82, "ωB97M-V": -2.76, "spread": "0.29 eV (10%)"}, "desorption_barrier_of_the_by_product_eV": {"r²SCAN+rVV10": 0.32, "rev-vdW-DF2": 0.31, "optB88-vdW": 0.43, "HSE06-D3(BJ)": 0.36, "ωB97M-V": 0.34, "spread": "0.12 eV (38%)"}, "vibrations": "calculated", "log10_prefactor_per_second_at_250_C": 11.7}, "other_reactions": [{"equation": "Al(iBu)₃ → AlC₈H₁₈* + C₄H₉*", "doubts": ["Some of these results are doubtful; see the notes after them."], "notes_on_the_results": {"doubts": ["Its reaction energy is that of a lower form of the product, to which no way was calculated."]}}]}}, "inhibitor_on_the_clean_surfaces": {"W(110)": {"cell": "1.13 nm², 64 atoms before the gas, 3×3 k-points and 510 eV", "whole_molecule": {"held_by": "1 bond between its N and the face's W", "shortest_distances_Å": {"its N to the face's W": 2.41}, "its_most_stretched_bond": "Si–N, by 6%", "bader_charge_of_the_bound_molecule_e": -0.08, "binding_energy_eV": {"r²SCAN+rVV10": -1.38, "rev-vdW-DF2": -1.11, "optB88-vdW": -1.14, "spread": "0.27 eV (20%)"}, "vibrations": "calculated", "desorption": {"log10_prefactor_per_second_at_250_C": 19.1, "log10_rate_constant_per_second": {"r²SCAN+rVV10": [3.1, 6.2, 8.3], "rev-vdW-DF2": [6.4, 8.8, 10.5], "optB88-vdW": [6.1, 8.6, 10.2], "spread": [3.3, 2.6, 2.2]}}}, "fastest_reaction_by_r²SCAN+rVV10_at_250_C": {"equation": "SiMe₃(NMe₂) → C₅H₁₄NSi* + H*, by C–H scission", "doubts": ["Some of these results are doubtful; see the notes after them."], "sort": "scission of one of its C–H bonds", "lengths_at_its_top_Å": {"C–H, parting": 1.39}, "bader_charge_of_the_gas's_atoms_at_its_end_e": -1.13, "reaction_energy_eV": {"r²SCAN+rVV10": -2.61, "rev-vdW-DF2": -2.16, "optB88-vdW": -2.03, "spread": "0.58 eV (22%)"}, "vibrations": "calculated", "log10_prefactor_per_second_at_250_C": 12.1, "notes_on_the_results": {"doubts": ["Its reaction energy is that of a lower form of the product, to which no way was calculated."]}}, "other_reactions": [{"equation": "SiMe₃(NMe₂) → SiMe₃* + NMe₂*", "doubts": ["Some of these results are doubtful; see the notes after them."], "r²SCAN+rVV10": {"reaction_energy_eV": -2.57}, "notes_on_the_results": {"doubts": ["No path was found.", "On its path the molecule comes near its periodic image, so the values include that contact."]}}]}, "SiO₂": {"cell": "1.45 nm², 101 atoms before the gas, 1×1 k-points and 540 eV", "whole_molecule": {"held_by": "1 hydrogen bond between its N and the face's H", "shortest_distances_Å": {"its N to the face's H": 1.61}, "its_most_stretched_bond": "Si–N, by 3%", "bader_charge_of_the_bound_molecule_e": 0.12, "binding_energy_eV": {"r²SCAN+rVV10": -1.08, "rev-vdW-DF2": -1.06, "optB88-vdW": -1.3, "HSE06-D3(BJ)": -1.18, "ωB97M-V": -1.06, "spread": "0.24 eV (22%)"}, "vibrations": "calculated", "desorption": {"log10_prefactor_per_second_at_250_C": 18.4, "log10_rate_constant_per_second": {"r²SCAN+rVV10": [6.5, 8.8, 10.3], "rev-vdW-DF2": [6.8, 9.0, 10.5], "optB88-vdW": [4.0, 6.7, 8.6], "HSE06-D3(BJ)": [5.4, 7.9, 9.6], "ωB97M-V": [6.9, 9.1, 10.6], "spread": [2.9, 2.4, 2.0]}}}, "fastest_reaction_by_r²SCAN+rVV10_at_250_C": {"equation": "O–H* + SiMe₃(NMe₂) → O–SiMe₃* + HNMe₂", "doubts": ["Some of these results are doubtful; see the notes after them."], "sort": "exchange of its NMe₂ with the face's O–H", "lengths_at_its_top_Å": {"O–H, parting": 2.16, "H–N, forming": 1.02, "Si–O, forming": 1.93}, "reaction_energy_with_the_by_product_in_the_gas_eV": {"r²SCAN+rVV10": -0.99, "rev-vdW-DF2": -0.92, "optB88-vdW": -1.02, "HSE06-D3(BJ)": -1.01, "ωB97M-V": -1.0, "spread": "0.10 eV (10%)"}, "desorption_barrier_of_the_by_product_eV": {"r²SCAN+rVV10": 0.51, "rev-vdW-DF2": 0.47, "optB88-vdW": 0.66, "HSE06-D3(BJ)": 0.54, "ωB97M-V": 0.54, "spread": "0.19 eV (37%)"}, "vibrations": "calculated", "log10_prefactor_per_second_at_250_C": 12.1, "notes_on_the_results": {"doubts": ["An approximate top stands in for its transition state, so its rate is rough.", "Its top is a saddle that a separate search of ours found, and wasn't converged again here."]}}}}, "inhibitor_layers": {"W(110)": {"form": "a layer of SiC₅H₁₄N from SiMe₃(NMe₂), held by C–W and N–W bonds (SiMe₃(NMe₂) → SiC₅H₁₄N* + ½ H₂)", "molecules_in_the_cell": 3, "molecules_per_nm2": 2.0, "height_Å": 5.4, "bonds_to_the_face": {"Si–W": {"for_each_molecule": 0.3, "mean_Å": 3.18}, "C–W": {"for_each_molecule": 2.3, "mean_Å": 2.36}, "N–W": {"for_each_molecule": 1.0, "mean_Å": 2.4}}, "share_of_the_face_hidden_from_above": 0.84, "widest_opening_from_above_Å": 1.4, "widest_opening_with_one_missing_Å": 7.0, "energy_of_adding_the_first_eV": {"r²SCAN+rVV10": -1.63, "rev-vdW-DF2": -1.39, "optB88-vdW": -1.34, "spread": "0.29 eV (18%)"}, "loss_by_heat": {"equation": "C₅H₁₄NSi* → CH₂* + C₄H₁₂NSi*", "doubts": ["Only the scission of one of each molecule's Si–C bonds was searched. Its other bonds may part far sooner.", "Some of these results are doubtful; see the notes after them."], "reaction_energy_eV": {"r²SCAN+rVV10": -0.3, "rev-vdW-DF2": -0.24, "optB88-vdW": -0.12, "spread": "0.18 eV (60%)"}, "vibrations": "calculated and estimated", "log10_rate_of_crossing_its_top_per_molecule_per_second": {"r²SCAN+rVV10": [10.7, 11.0, 11.3], "rev-vdW-DF2": [10.5, 10.9, 11.1], "optB88-vdW": [9.7, 10.2, 10.6], "spread": [1.0, 0.8, 0.7]}, "notes_on_the_results": {"doubts": ["By r²SCAN+rVV10 at 250 °C its product mostly falls back, so its rate of crossing is an upper limit on its decomposing by this path.", "In C₅H₁₄NSi* → CH₂* + C₄H₁₂NSi* nothing was followed to the gas. Its products lie where the path ended, which may be far above their lowest places. So the molecule may decompose nearly as fast as it crosses that top."]}}, "loss_by_H₂O": {"equation": "C₅H₁₄NSi* + H₂O → SiMe₃(NMe₂) + OH*", "doubts": ["Some of these results are doubtful; see the notes after them."], "reaction_energy_with_the_by_product_in_the_gas_eV": {"r²SCAN+rVV10": 0.43, "rev-vdW-DF2": 0.32, "optB88-vdW": 0.3, "spread": "0.13 eV (30%)"}, "the_same_with_the_product_settled_to_a_lower_form_which_the_rates_do_not_use_eV": {"r²SCAN+rVV10": 0.1, "rev-vdW-DF2": 0.02, "optB88-vdW": 0.02, "spread": "0.08 eV (80%)"}, "vibrations": "calculated", "log10_rate_per_molecule_per_second": {"r²SCAN+rVV10": [-1.4, -0.8, -0.4], "rev-vdW-DF2": [-1.6, -1.0, -0.5], "optB88-vdW": [-0.6, -0.1, 0.2], "spread": [1.0, 0.9, 0.7]}, "notes_on_the_results": {"doubts": ["The layer is crowded, in that its weakest molecule gains 0.3 eV less than a lone one in r²SCAN+rVV10. Any one molecule's loss can relieve that, so a fast loss may only thin the layer."]}}}, "SiO₂": {"form": "a layer of SiC₃H₉ from SiMe₃(NMe₂), held by Si–O bonds, in place of some of the face's H (SiMe₃(NMe₂) + H* → SiC₃H₉* + C₂H₇N)", "molecules_in_the_cell": 4, "molecules_per_nm2": 2.8, "height_Å": 3.1, "bonds_to_the_face": {"Si–O": {"for_each_molecule": 1.0, "mean_Å": 1.67}}, "share_of_the_face_hidden_from_above": 0.79, "widest_opening_from_above_Å": 3.2, "widest_opening_with_one_missing_Å": 5.1, "face's_protons_left_in_the_cell": {"O–H": 2}, "energy_of_adding_the_first_eV": {"r²SCAN+rVV10": -1.06, "rev-vdW-DF2": -0.97, "optB88-vdW": -1.11, "HSE06-D3(BJ)": -1.12, "ωB97M-V": -1.06, "spread": "0.15 eV (14%)"}, "loss_by_heat": {"equation": "C₃H₉OSi* + H* → C₃H₁₀OSi", "doubts": ["Some of these results are doubtful; see the notes after them."], "reaction_energy_with_the_by_product_in_the_gas_eV": {"r²SCAN+rVV10": 2.16, "rev-vdW-DF2": 1.95, "optB88-vdW": 2.21, "HSE06-D3(BJ)": 2.31, "ωB97M-V": 2.17, "spread": "0.36 eV (17%)"}, "vibrations": "calculated and estimated", "log10_rate_per_molecule_per_second": {"r²SCAN+rVV10": [-5.6, -1.4, 1.1], "rev-vdW-DF2": [-3.7, -0.4, 1.9], "optB88-vdW": [-6.0, -1.5, 1.2], "HSE06-D3(BJ)": [-7.2, -2.5, 0.2], "ωB97M-V": [-5.7, -1.7, 0.8], "spread": [3.5, 2.1, 1.7]}, "notes_on_the_results": {"doubts": ["Its top has no imaginary vibration among the atoms that were moved, so it's very flat, or needs more of the face to move.", "A path with a saddle 0.28 eV lower was passed over, for its poorer product or its other stages.", "The step C₃H₉OSi* + H* → C₃H₁₀OSi uses up a cell's 2 remaining acidic H, so by itself it can take at most 2 of its 4 molecules, and only thins the layer.", "The layer is crowded, in that its weakest molecule gains 0.4 eV less than a lone one in r²SCAN+rVV10. Any one molecule's loss can relieve that, so a fast loss may only thin the layer."]}}, "loss_by_H₂O": {"equation": "C₃H₉Si* + H₂O → C₃H₁₀OSi + H*", "doubts": ["Some of these results are doubtful; see the notes after them."], "reaction_energy_with_the_by_product_in_the_gas_eV": {"rev-vdW-DF2": 0.29, "optB88-vdW": 0.51, "HSE06-D3(BJ)": 0.46, "ωB97M-V": 0.45}, "vibrations": "calculated", "log10_rate_per_molecule_per_second": {"rev-vdW-DF2": [-12.5, -9.8], "HSE06-D3(BJ)": [-14.0, -11.0, -9.0], "ωB97M-V": [-13.4, -10.5, -8.6]}, "notes_on_the_results": {"doubts": ["The layer is crowded, in that its weakest molecule gains 0.4 eV less than a lone one in r²SCAN+rVV10. Any one molecule's loss can relieve that, so a fast loss may only thin the layer."]}}}}, "precursor_on_a_full_layer": {"W(110)": {"note": "These take the layer as given, though r²SCAN+rVV10 doesn't show it to stay at 150 or 250 or 350 °C.", "cell": "1.48 nm², with 147 atoms in the slab and its layer, 2×2 k-points and a cutoff of 510 eV", "whole_molecule": {"held_by": "no bond or hydrogen bond, going by distances", "shortest_distances_Å": {"its Al to an inhibitor's C": 2.63}, "height_of_its_Al_above_the_undisturbed_layer's_highest_heavy_atom_Å": 1.9, "bader_charge_of_the_bound_molecule_e": -0.01, "binding_energy_eV": {"r²SCAN+rVV10": -0.84, "rev-vdW-DF2": -0.73, "optB88-vdW": -1.05, "spread": "0.32 eV (38%)"}, "vibrations": "estimated", "desorption": {"log10_prefactor_per_second_at_250_C": 19.4, "log10_rate_constant_per_second": {"r²SCAN+rVV10": [10.7, 12.4, "at once"], "rev-vdW-DF2": [12.1, "at once", "at once"], "optB88-vdW": [8.2, 10.4, 11.8], "spread": [3.9, null, null]}}}, "fastest_reaction_by_r²SCAN+rVV10_at_250_C": {"equation": "Al(iBu)₃ → C₁₂H₂₆Al* + H*, by C–H scission", "doubts": ["Some of these results are doubtful; see the notes after them."], "sort": "scission of one of its C–H bonds", "lengths_at_its_top_Å": {"C–H, parting": 1.49}, "reaction_energy_eV": {"r²SCAN+rVV10": -0.3, "rev-vdW-DF2": -0.07, "optB88-vdW": -0.41, "spread": "0.34 eV (113%)"}, "vibrations": "estimated", "log10_prefactor_per_second_at_250_C": 11.3, "notes_on_the_results": {"doubts": ["By r²SCAN+rVV10 at 250 °C its H could return within a second, so its rate holds only if that H is carried off.", "The search moved inhibitors by up to 2.6 Å across the face, and the energies include that. No barrier to those moves was calculated, so the layer may block more than this shows."]}}, "other_reactions": [{"equation": "[C₅H₁₄NSi]* + Al(iBu)₃ → iBu* + [C₅H₁₄NSi]Al(iBu)₂*, where the inhibitor's group is in square brackets", "r²SCAN+rVV10": {"reaction_energy_eV": 0.57}}]}, "SiO₂": {"note": "These take the layer as given, though r²SCAN+rVV10 doesn't show it to stay at 350 °C.", "cell": "1.45 nm², with 149 atoms in the slab and its layer, 1×1 k-points and a cutoff of 540 eV", "not_searched": ["The clean face's reaction Al(iBu)₃ → AlC₈H₁₈* + C₄H₉* wasn't searched here."], "whole_molecule": {"held_by": "no bond or hydrogen bond, going by distances", "shortest_distances_Å": {"its Al to an inhibitor's H": 2.33}, "height_of_its_Al_above_the_undisturbed_layer's_highest_heavy_atom_Å": 1.7, "bader_charge_of_the_bound_molecule_e": 0.01, "binding_energy_eV": {"r²SCAN+rVV10": -0.7, "rev-vdW-DF2": -0.66, "optB88-vdW": -1.01, "HSE06-D3(BJ)": -0.81, "ωB97M-V": -0.83, "spread": "0.35 eV (50%)"}, "vibrations": "estimated", "desorption": {"log10_rate_constant_per_second": {"r²SCAN+rVV10": [12.4, "at once", "at once"], "rev-vdW-DF2": [12.9, "at once", "at once"], "optB88-vdW": [8.8, 10.8, 12.2], "HSE06-D3(BJ)": [11.1, 12.7, "at once"], "ωB97M-V": [10.9, 12.6, "at once"], "spread": [4.1, null, null]}}}, "fastest_reaction_by_r²SCAN+rVV10_at_250_C": {"equation": "O–H* + Al(iBu)₃ → O–Al(iBu)₂* + isobutane", "sort": "exchange of its iBu with the face's O–H", "lengths_at_its_top_Å": {"O–H, parting": 1.17, "Al–C, parting": 2.09, "H–C, forming": 1.56, "Al–O, forming": 1.97}, "desorption_barrier_of_the_by_product_eV": {"r²SCAN+rVV10": 0.41, "rev-vdW-DF2": 0.41, "optB88-vdW": 0.58, "HSE06-D3(BJ)": 0.45, "ωB97M-V": 0.45, "spread": "0.17 eV (41%)"}, "vibrations": "estimated", "log10_prefactor_per_second_at_250_C": 10.3}}}, "precursor_on_a_layer_with_one_molecule_missing": {"W(110)": {"note": "These take the layer as given, though r²SCAN+rVV10 doesn't show it to stay at 150 or 250 or 350 °C.", "cell": "1.48 nm², with 126 atoms in the slab and its layer, 2×2 k-points and a cutoff of 510 eV", "not_searched": ["No further reaction was searched, since in the learned potential the precursor reacts freely with the face itself."], "whole_molecule": {"held_by": "bonding of its Al to the face's W and bonding of its C to the face's W", "shortest_distances_Å": {"its Al to the face's W": 2.75}, "height_of_its_Al_above_the_undisturbed_layer's_highest_heavy_atom_Å": -2.5, "binding_energy_eV": {"r²SCAN+rVV10": -2.02, "rev-vdW-DF2": -1.67, "optB88-vdW": -1.88, "spread": "0.35 eV (17%)"}, "vibrations": "estimated", "desorption": {"log10_prefactor_per_second_at_250_C": 22.5, "log10_rate_constant_per_second": {"r²SCAN+rVV10": [-0.9, 3.6, 6.6], "rev-vdW-DF2": [3.2, 6.9, 9.4], "optB88-vdW": [0.8, 4.9, 7.7], "spread": [4.1, 3.3, 2.8]}}}, "other_reactions": [{"equation": "Al(iBu)₃ → its products* (Al–C parted)", "doubts": ["Some of these results are doubtful; see the notes after them."], "r²SCAN+rVV10": {"reaction_energy_eV": -1.78}, "notes_on_the_results": {"doubts": ["No barrier was found.", "At 250 °C its product mostly falls back.", "That nothing hinders its way from the gas is the learned potential's finding alone."]}}]}, "SiO₂": {"note": "These take the layer as given, though r²SCAN+rVV10 doesn't show it to stay at 350 °C.", "cell": "1.45 nm², with 137 atoms in the slab and its layer, 1×1 k-points and a cutoff of 540 eV", "not_searched": ["The clean face's reaction Al(iBu)₃ → AlC₈H₁₈* + C₄H₉* wasn't searched here."], "whole_molecule": {"held_by": "bonding of its Al to the face's O", "shortest_distances_Å": {"its Al to the face's O": 2.06}, "height_of_its_Al_above_the_undisturbed_layer's_highest_heavy_atom_Å": -0.1, "bader_charge_of_the_bound_molecule_e": 0.03, "binding_energy_eV": {"r²SCAN+rVV10": -1.08, "rev-vdW-DF2": -0.89, "optB88-vdW": -1.35, "HSE06-D3(BJ)": -1.11, "ωB97M-V": -1.23, "spread": "0.46 eV (43%)"}, "vibrations": "estimated", "desorption": {"log10_prefactor_per_second_at_250_C": 20.4, "log10_rate_constant_per_second": {"r²SCAN+rVV10": [8.9, 11.1, 12.6], "rev-vdW-DF2": [11.1, 12.9, "at once"], "optB88-vdW": [5.7, 8.5, 10.4], "HSE06-D3(BJ)": [8.5, 10.8, 12.4], "ωB97M-V": [7.2, 9.7, 11.4], "spread": [5.4, 4.4, null]}}}, "fastest_reaction_by_r²SCAN+rVV10_at_250_C": {"equation": "O–H* + Al(iBu)₃ → O–Al(iBu)₂* + isobutane", "sort": "exchange of its iBu with the face's O–H", "lengths_at_its_top_Å": {"O–H, parting": 1.1, "Al–C, parting": 2.11, "H–C, forming": 1.64, "Al–O, forming": 1.97}, "reaction_energy_with_the_by_product_in_the_gas_eV": {"r²SCAN+rVV10": -2.45, "rev-vdW-DF2": -2.2, "optB88-vdW": -2.53, "HSE06-D3(BJ)": -2.37, "ωB97M-V": -2.54, "spread": "0.34 eV (14%)"}, "desorption_barrier_of_the_by_product_eV": {"r²SCAN+rVV10": 0.39, "rev-vdW-DF2": 0.33, "optB88-vdW": 0.57, "HSE06-D3(BJ)": 0.41, "ωB97M-V": 0.49, "spread": "0.24 eV (62%)"}, "vibrations": "calculated and estimated", "log10_prefactor_per_second_at_250_C": 12.6}, "other_reactions": [{"equation": "O–[C₃H₉Si]* + Al(iBu)₃ → O–Al(iBu)₂* + [C₃H₉Si]iBu, where the inhibitor's group is in square brackets", "doubts": ["Some of these results are doubtful; see the notes after them."], "r²SCAN+rVV10": {"reaction_energy_with_the_by_product_in_the_gas_eV": -1.19}, "notes_on_the_results": {"doubts": ["Other bonds changed too, or an inhibitor was pushed up, and the energies include that."]}}]}}, "comparison": {"about": "These are calculated steps on ideal slabs, and no forecast of whether or where a film grows, even where the methods agree. A rule that we built on such steps called 22 of 50 published cases of selective deposition rightly (44%), where always saying “no selectivity” gets 25. What follows comes from the same states as the rates above. The precursor's uptake is how often an empty site gains it for at least a second. Where the bound molecule stays that long, every collision is assumed to count, less any that a calculated saddle before that state turns back. Otherwise it's the collisions times the chance of its likeliest reaction that leaves its central atom there. It has a range where a product can fall back or carry that atom off, or where the whole molecule, if it ignored its neighbours, would fill most sites but leaves within a second, as the further step that uses that state up takes a second or no time. Where r²SCAN+rVV10 has a by-product leave within that second, its calculated exit is the further step, and gives no range. By our own criterion the inhibitor stays where a lone molecule takes the layer's form within 100 s at 100 Pa, and then can't return to the gas within a second. A form that loses an H to a metal, or an acidic one to a bare metallic nitride's N or a metal's adsorbed O (whose hop to the metal is assumed), stays instead unless it's over 0.2 eV uphill in free energy, with that H adsorbed or gone as H₂ at 0.1 Pa, and always where we lack the H's energy. The layer is then taken to be complete, unless heat removes one of its molecules, or takes one over the top of a scission on a metal (other than a β hydrogen's), within a second, which may only thin it, and the precursor then has no rate. Nor has it where a form that wouldn't last crosses such a top, or loses one of two fragments other than H, sooner than it returns to the gas. Otherwise, where no form stays the surface is taken to be clean, though a few molecules may still break there, and where only another form does, whose layer wasn't calculated, the precursor has no rate. A layer is full by our own cut-off on what a further molecule gains, and a missing molecule's site is as it was before the inhibitor came. Further bonds, cross-links and reactions of a molecule's leftover ligands are left out, and only a few sorts of loss were searched. A form that has given off a by-product is assumed not to return, though on a hydroxylated oxide it might, by taking a neighbouring OH's proton.", "the_inhibitor's_fate": {"W(110)": {"note": "These leave out a possible way of decomposing, which wasn't searched.", "r²SCAN+rVV10": ["thins or decomposes", "thins or decomposes", "thins or decomposes"], "rev-vdW-DF2": ["thins or decomposes", "thins or decomposes", "thins or decomposes"], "optB88-vdW": ["thins or decomposes", "thins or decomposes", "thins or decomposes"]}, "SiO₂": {"r²SCAN+rVV10": ["stays", "stays", "is thinned by heat"], "rev-vdW-DF2": ["stays", "stays", "is thinned by heat"], "optB88-vdW": ["stays", "stays", "is thinned by heat"], "HSE06-D3(BJ)": ["stays", "stays", "is thinned by heat"], "ωB97M-V": ["stays", "stays", "is thinned by heat"]}}, "log10_of_the_precursor's_uptake_on_W(110)_over_that_on_SiO₂": {"without the inhibitor": {"r²SCAN+rVV10": [0.0, 0.0, 0.0], "rev-vdW-DF2": [0.0, 0.0, 0.4], "optB88-vdW": [0.0, 0.0, 0.0], "spread": [0.0, 0.0, 0.4]}}, "at_250_C": {"the inhibitor": "By r²SCAN+rVV10, on W(110) the inhibitor thins or decomposes, and on SiO₂ it stays. On W(110) heat breaks up a better-held molecule of the layer in very roughly 10^-11 s (C₅H₁₄NSi* → CH₂* + C₄H₁₂NSi*, -0.3 eV), though its fragments may rejoin. What that leaves can differ from the calculated gap. On W(110) H₂O removes a better-held molecule of the layer in about 10^1 s (C₅H₁₄NSi* + H₂O → SiMe₃(NMe₂) + OH*, +0.4 eV), which may only thin it, as it's crowded. What that leaves can differ from the calculated gap. On SiO₂ the inhibitor's own barrier is rough, as its top is no saddle. On SiO₂ heat removes a better-held molecule of the layer in very roughly 10^1 s (C₃H₉OSi* + H* → C₃H₁₀OSi, +2.2 eV), but that uses up the acidic H, and so only thins it. What that leaves can differ from the calculated gap. On SiO₂ one more molecule would still lower the free energy, by about 0.5 eV. On SiO₂ our full layer is denser than most measured trimethylsilyl layers on silica, so a real one may block far less.", "without the inhibitor": "By r²SCAN+rVV10, on W(110) the precursor binds by 3.1 eV and stays, and is assumed to be taken up at every collision, which is an upper limit, as any barrier on its way in is left out. On SiO₂ the precursor is taken up by reacting (O–H* + Al(iBu)₃ → O–Al(iBu)₂* + isobutane), at about 10^4 s⁻¹. Its calculated uptake is within tenfold on the two by all 3 methods. It's over 1 s⁻¹ on both by all 3 methods."}}, "run_times": {"about": "Measured hours of all the calculations that this pair draws on, most of which other records share. A card is a GPU.", "programs": ["dft", "dft", "PET-MAD-S 1.6.0", "simple-dftd3 1.7"], "r²SCAN+rVV10": {"core_hours": 2125.36}, "rev-vdW-DF2": {"core_hours": 169.06}, "optB88-vdW": {"core_hours": 155.49}, "HSE06-D3(BJ)": {"core_hours": 50.07, "card_hours": 0.13}, "ωB97M-V": {"core_hours": 139.84, "card_hours": 0.24}, "searches, and other runs": {"core_hours": 544.42, "card_hours": 0.24}}}